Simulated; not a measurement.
{"formula": "BaGeO3", "space_group": "P-1", "property": "spin–orbit splittings at the band edges", "method": {"name": "r²SCAN with spin–orbit coupling", "program": "dft", "known_error": "In our tests on 11 semiconductors with no atom heavier than tellurium, r²SCAN's split-off energies were typically 5% under the measured ones (in Carrier and Wei, arXiv:cond-mat/0403409), while its gaps are usually too narrow, and its spin splittings have had only one test against measurement (Sakano et al., arXiv:1205.3005)."}, "notes": ["The bands, and so the gap, were made self-consistent with spin–orbit coupling, with no atom moved.", "The crystal has an inversion, which with time reversal keeps every level twofold, so no band's spins are split.", "The remaining notes are on the crystal's structure and ground state.", "The gap in r²SCAN is typically 20 to 30% too narrow, by our tests."], "values": {"r²SCAN_gap_without_the_coupling_eV": 4.15, "r²SCAN_gap_with_the_coupling_eV": 4.14, "valence_top_at": "Γ", "conduction_bottom_at": "Γ", "valence_spin_splitting_meV": 0, "valence_spin_splitting_coefficient_α_eV_Å": 0, "conduction_spin_splitting_meV": 0, "conduction_spin_splitting_coefficient_α_eV_Å": 0}, "structure": {"cell": {"a": 9.029, "b": 10.393, "c": 11.638, "alpha": 106.03, "beta": 90.24, "gamma": 102.19}, "sites": [["Ba", "2i", 0.0635, 0.3537, 0.1533], ["Ba", "2i", 0.1083, 0.3522, 0.5194], ["Ba", "2i", 0.2488, 0.0034, 0.0091], ["Ba", "2i", 0.2485, 0.9963, 0.506], ["Ba", "2i", 0.4127, 0.6509, 0.3406], ["Ba", "2i", 0.4219, 0.6547, 0.9813], ["Ge", "2i", 0.0036, 0.0068, 0.7512], ["Ge", "2i", 0.1007, 0.7138, 0.2146], ["Ge", "2i", 0.237, 0.2899, 0.8577], ["Ge", "2i", 0.2594, 0.7122, 0.7088], ["Ge", "2i", 0.4038, 0.2894, 0.3529], ["Ge", "2i", 0.4965, 0.9915, 0.7486], ["O", "2i", 0.0003, 0.9176, 0.8558], ["O", "2i", 0.0376, 0.0815, 0.3974], ["O", "2i", 0.0901, 0.3786, 0.8416], ["O", "2i", 0.0904, 0.6157, 0.6316], ["O", "2i", 0.1192, 0.876, 0.1856], ["O", "2i", 0.1267, 0.7322, 0.3665], ["O", "2i", 0.1807, 0.1279, 0.7467], ["O", "2i", 0.2204, 0.6154, 0.1371], ["O", "2i", 0.2459, 0.7412, 0.862], ["O", "2i", 0.2508, 0.2649, 0.9983], ["O", "2i", 0.2824, 0.3849, 0.3202], ["O", "2i", 0.3198, 0.874, 0.6795], ["O", "2i", 0.3721, 0.259, 0.4908], ["O", "2i", 0.3882, 0.1295, 0.241], ["O", "2i", 0.4035, 0.6189, 0.6512], ["O", "2i", 0.4075, 0.3895, 0.8348], ["O", "2i", 0.4585, 0.9185, 0.3547], ["O", "2i", 0.4978, 0.0815, 0.8968]], "relaxed_in": "r²SCAN", "starting_structure": "a calculated one from the Alexandria database"}, "ground_state": {"method": "r²SCAN", "program": "dft", "energy_above_hull_meV_per_atom": 6, "magnetic_order": "none"}, "notes_on_the_results": {"notes": ["Without the coupling, neither edge is a threefold level that lies clear of the other bands, so no split-off energy is given.", "The remaining notes are on the crystal's structure and ground state.", "The crystal lies 6 meV per atom above another structure of this formula, one from OQMD in space group C2/c."]}, "run_times": {"this_property": ["r²SCAN+SOC single point with band energies (60 atoms, 12 k-points, with a search for the band edges over many further k-points): 99 s on 16 vCPUs (AMD EPYC)."]}}